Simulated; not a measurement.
{"formula": "Zr2Ti2BiAs", "space_group": "I4mm", "property": "electric field gradients and quadrupole couplings", "method": {"name": "r²SCAN", "program": "dft", "known_error": "In our tests on 74 crystals, none a known magnet or with a U, 83 quadrupole couplings lay typically 10% from the measured ones, but small ones can be far off, and in four salts with nearly degenerate d orbitals Fe's Mössbauer splittings were mostly 1.6 to 3 times too large."}, "notes": ["The gradients are for atoms at rest. Vzz is the tensor's principal value of largest size. A coupling is the size of eQVzz/h, for the isotope's tabulated quadrupole moment Q (Stone, IAEA, INDC(NDS)-0833, 2021, and for Bi arXiv:2503.19488). A site's number counts its element's sites in the structure's order. The gradients are calculated with harder PAW data than usual, which can change the gradients at elements other than Bi by about a tenth.", "Spin–orbit coupling is left out, which can move the gradients at and beside Bi. In our tests it moved some heavy elements' by next to nothing, and Bi's in Bi₂Se₃ by over half.", "At Zr1, Zr2, Ti and As, a coarser mesh of k-points may change the gradient by up to a quarter, or by 0.04 × 10²¹ V/m² where it is small."], "caution": "The crystal's structure or ground state is in some doubt; see the notes after the results.", "values": {"sites": {"Zr1": {"Vzz_1e21_V_per_m2": -7.2, "asymmetry": 0.0, "isotope": "91Zr", "quadrupole_coupling_size_MHz": 30.6, "highest_NQR_line_MHz": 9.19}, "Zr2": {"Vzz_1e21_V_per_m2": -3.81, "asymmetry": 0.02, "isotope": "91Zr", "quadrupole_coupling_size_MHz": 16.2, "highest_NQR_line_MHz": 4.87}, "Ti": {"Vzz_1e21_V_per_m2": -3.3, "asymmetry": 0.29, "isotope": "49Ti", "quadrupole_coupling_size_MHz": 19.7, "highest_NQR_line_MHz": 4.19}, "Bi": {"Vzz_1e21_V_per_m2": 12.9, "asymmetry": 0.03, "Vzz_axis": "along c (towards a neighbouring Zr)", "isotope": "209Bi", "quadrupole_coupling_size_MHz": 131, "highest_NQR_line_MHz": 21.9}, "As": {"Vzz_1e21_V_per_m2": -1.47, "asymmetry": 0.2, "isotope": "75As", "quadrupole_coupling_size_MHz": 11.1, "highest_NQR_line_MHz": 5.57}}}, "structure": {"cell": {"a": 3.907, "c": 15.523}, "sites": [["Zr", "2a", 0, 0, 0], ["Zr", "2a", 0, 0, 0.3628], ["Ti", "4b", 0, 0.5, 0.1641], ["Bi", "2a", 0, 0, 0.8022], ["As", "2a", 0, 0, 0.5432]], "relaxed_in": "r²SCAN", "starting_structure": "a calculated one from the Open Quantum Materials Database"}, "ground_state": {"method": "r²SCAN", "program": "dft", "energy_above_hull_meV_per_atom": 36, "magnetic_order": "antiferromagnetic", "kind_of_order_is_decided_in_this_method": false}, "notes_on_the_results": {"notes": ["By Löwdin's projections, Bi's p orbital along the axis of Vzz holds 1.26 electrons, and the two across it 1.26 each on average. These counts move charge from anions to cations, so they compare only between sites with like neighbours, and to about 0.03 electron. In our tests an imbalance of under 0.2 electron followed the gradient poorly.", "The gradients are those of the magnetic state, whose order, uneven filling of the orbitals or slight distortion can give a site a gradient or an asymmetry that the structure's symmetry forbids. Where it makes a site's atoms differ, the largest is given. Vzz runs from −3.30 to −3.13 at Ti. An NQR line leaves out the hyperfine field of that order, which would split it.", "The remaining notes are on the crystal's structure and ground state.", "The magnetic order is undecided, since the lowest states are too close to rank with confidence. Only some starts reach its moments, and DFT often gives such a metal moments that the real one lacks, so this one's may not be real.", "In its magnetic order, a distortion strains the crystal by up to 0.3% and shifts atoms by up to 0.01 Å, which is averaged out in the structure that is given."]}, "run_times": {"this_property": ["r²SCAN single point with electric field gradients, 2 runs (12 atoms, spin-polarised, 800 eV cutoff): 8.5 min (450 k-points) and 9.7 min (864 k-points) on 16 vCPUs (AMD EPYC).", "r²SCAN single point (12 atoms, 400 k-points, spin-polarised): 2.9 min on 16 vCPUs (AMD EPYC).", "Together these used 5.6 vCPU-hours."]}}